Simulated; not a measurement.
{"formula": "LaMg5Ga2", "space_group": "Immm", "property": "orbital make-up of the electronic states", "method": {"name": "r²SCAN, with Löwdin's projections of the states", "program": "our DFT code", "known_error": "In our tests on 61 crystals, our DFT code and VASP agreed within 0.05 eV on a centre and 1 point on a share nine times in ten, but another choice of orbitals often changes a share by 10 to 60% of itself, and typically moves a centre by 0.1 eV, or by 0.3 for an early metal's d and 0.7 for a metal's p."}, "notes": ["Our DFT code projects the states on free atoms' orbitals, made orthogonal by Löwdin's method, and our own script averages over energy, so counts and shares are approximate.", "A shell's centre is the mean energy of the middle 80% of its filled states, over all its element's atoms, and its marks are the means around their 10% and 90% points. Its count includes its share of the bonds, so a formally empty shell has one too.", "Energies are from the Fermi level, and states are counted down to −12 eV, or −17 for La 5d, Ga 4s and Ga 4p. A shell may have gaps between its marks, so its centre is a mean and needn't be a level. Weight in a distant band can pull a mark far out, and the centre too.", "Densities of states are of both spins, and are converged to about 5%, except beside narrow peaks and in dips. Those at the Fermi level are averaged over about 0.1 eV, so beside a steep edge they take in its tail.", "The rest of the states lies in shells that aren't named, such as most elements' outer s, or in no orbital, as between the atoms. Most metals' empty p shells aren't projected on, so their neighbours' counts and shares take in part of that weight.", "The d shell of La is wide enough to take in part of the neighbours' states, so its weight in the filled states and at the Fermi level can be too high.", "The f shell of La is empty in the free atom, so its count is mixed in from other states, and its weight in the filled states and at the Fermi level depends much on the projection."], "values": {"filled_shells": {"La 5d": {"electrons_per_atom": 2.4, "centre_eV": -1.64, "lower_mark_eV": -5.1, "upper_mark_eV": -0.3}, "La 4f": {"electrons_per_atom": 0.1, "centre_eV": -1.04, "lower_mark_eV": -3.3, "upper_mark_eV": -0.1}, "Ga 4s": {"electrons_per_atom": 1.5, "centre_eV": -6.4, "lower_mark_eV": -7.7, "upper_mark_eV": -2.9}, "Ga 4p": {"electrons_per_atom": 3.5, "centre_eV": -2.08, "lower_mark_eV": -4.2, "upper_mark_eV": -0.6}}, "states_at_the_fermi_level_per_eV_per_atom": 0.36, "mean_states_per_eV_per_atom_in_ranges_from_the_fermi_level": {"−1.5 to 0 eV": 0.49, "−0.3 to 0 eV": 0.37, "0 to 0.3 eV": 0.37, "0 to 1.5 eV": 0.47}, "shares_at_the_fermi_level_percent": {"Ga 4p": 33, "La 5d": 31, "La 4f": 4, "Ga 4s": 2, "the rest": 30}, "states_at_the_fermi_level_per_eV_per_atom_of_its_element": {"La 5d": 0.88, "La 4f": 0.1, "Ga 4s": 0.027, "Ga 4p": 0.47}}, "structure": {"cell": {"a": 4.365, "b": 8.179, "c": 10.327}, "sites": [["La", "2a", 0, 0, 0], ["Mg", "2d", 0.5, 0, 0.5], ["Mg", "8l", 0, 0.1823, 0.3441], ["Ga", "4j", 0.5, 0, 0.2317]], "relaxed_in": "r²SCAN", "starting_structure": "a calculated one from the Alexandria database"}, "ground_state": {"method": "r²SCAN", "program": "our DFT code", "energy_above_hull_meV_per_atom": 29, "magnetic_order": "none"}, "notes_on_the_results": {"notes": ["Within 1.5 eV of the Fermi level the density of states, per eV and atom and averaged over about 0.1 eV, is highest (1.02) at the upper end of that range. Within 1.5 eV of the Fermi level it is lowest (0.30) at +0.40 eV."]}, "run_times": {"this_property": ["Our DFT code, r²SCAN single point with density of states (8 atoms, 9×9×9 k-mesh, 17×17×17 k-mesh for the density of states): 40 s on 16 vCPUs (AMD EPYC)."]}}